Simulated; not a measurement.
{"formula": "ZrNCl", "space_group": "Pmmn", "property": "band gap", "method": {"name": "HSE06, without phonons or spin–orbit coupling, but for the values that name the coupling", "program": "dft", "known_error": "In our tests on 150 semiconductors to which it gave 1 to 4 eV, HSE06 missed the measured gap by 0.3 eV on average, and was up to about 1 eV too narrow in ionic ones."}, "structure": {"origin_choice": 2, "cell": {"a": 3.536, "b": 4.118, "c": 8.095}, "sites": [["Zr", "2a", 0.25, 0.25, 0.1108], ["N", "2b", 0.25, 0.75, 0.0387], ["Cl", "2b", 0.25, 0.75, 0.6518]], "relaxed_in": "r²SCAN+rVV10", "starting_structure": "a calculated one from the Materials Cloud three-dimensional crystals database, as copied in the data set Massive Atomic Diversity"}, "values": {"band_gap_eV": 2.91, "gap_type": "direct", "valence_top_at": "Γ", "conduction_bottom_at": "Γ", "least_direct_gap_eV": 2.91, "band_gap_with_spin_orbit_eV": 2.91}, "measured": ["Measured on ZrNCl (R-3m): band gap 2.5 eV.", "Measured on ZrNCl (R-3m): band gap 3.0 eV.", "Measured on ZrNCl (R-3m): smallest direct gap 3.4 eV (at an unstated temperature, by optical absorption)."], "ground_state": {"method": "r²SCAN+rVV10", "program": "dft", "energy_above_hull_meV_per_atom": 59, "band_gap_eV": 2.23, "magnetic_order": "none"}, "notes_on_the_results": {"notes": ["Spin–orbit coupling doesn't change the gap in r²SCAN on this structure, and so is taken not to change HSE06's.", "The remaining notes are on the crystal's structure and ground state.", "The crystal lies 59 meV per atom above another structure of this formula, a measured one (COD 1521250) in space group R-3m."]}, "run_times": {"this_property": ["HSE06 single point with band energies (6 atoms, 108 k-points, bands at 1 k-point): 16 s on 16 vCPUs (AMD EPYC).", "r²SCAN single point, 2 runs (6 atoms): 6 s (80 k-points) and 8 s (336 k-points) on 4 vCPUs (AMD EPYC).", "r²SCAN single point with band energies, 2 runs (6 atoms, 80 k-points): 7 s (bands at 4 k-points) and 9 s (bands at 120 k-points) on 4 vCPUs (AMD EPYC).", "r²SCAN+SOC single point with band energies (6 atoms, 80 k-points, with a search for the band edges over many further k-points): 6 s on 16 vCPUs (AMD EPYC).", "Together these used 7.9 vCPU-minutes.", "Of these, the runs added for a study of the band edges with spin–orbit coupling (methods run: r²SCAN, r²SCAN+SOC) used 3.6 vCPU-minutes.", "A calculation may also rest on runs that weren't added for it."]}}